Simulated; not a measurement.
{"formula": "Zr2Pd9Zn", "space_group": "P4/mmm", "property": "orbital make-up of the electronic states", "method": {"name": "r²SCAN, with Löwdin's projections of the states", "program": "our DFT code", "known_error": "In our tests on 61 crystals, our DFT code and VASP agreed within 0.05 eV on a centre and 1 point on a share nine times in ten, but another choice of orbitals often changes a share by 10 to 60% of itself, and typically moves a centre by 0.1 eV, or by 0.3 for an early metal's d and 0.7 for a metal's p."}, "notes": ["Our DFT code projects the states on free atoms' orbitals, made orthogonal by Löwdin's method, and our own script averages over energy, so counts and shares are approximate.", "A shell's centre is the mean energy of the middle 80% of its filled states, over all its element's atoms, and its marks are the means around their 10% and 90% points. Its count includes its share of the bonds, so a formally empty shell has one too.", "In our tests against measurement (in arXiv:1505.05245 and arXiv:2007.11150), r²SCAN put the d states of Zn and Cd 1.6 to 3.2 eV too high.", "Energies are from the Fermi level, and states are counted down to −12 eV, or −17 for Zr 4d and Zn 3d. A shell may have gaps between its marks, so its centre is a mean and needn't be a level. Weight in a distant band can pull a mark far out, and the centre too.", "Densities of states are of both spins, and are converged to about 5%, except beside narrow peaks and in dips. Those at the Fermi level are averaged over about 0.1 eV, so beside a steep edge they take in its tail.", "The rest of the states lies in shells that aren't named, such as most elements' outer s, or in no orbital, as between the atoms. Most metals' empty p shells aren't projected on, so their neighbours' counts and shares take in part of that weight."], "structure": {"cell": {"a": 3.987, "c": 11.738}, "sites": [["Zr", "2g", 0, 0, 0.3248], ["Pd", "1c", 0.5, 0.5, 0], ["Pd", "2e", 0, 0.5, 0.5], ["Pd", "2h", 0.5, 0.5, 0.3321], ["Pd", "4i", 0, 0.5, 0.1626], ["Zn", "1a", 0, 0, 0]], "relaxed_in": "r²SCAN", "starting_structure": "a calculated one from the Alexandria database"}, "values": {"filled_shells": {"Zr 4d": {"electrons_per_atom": 2.8, "centre_eV": -3.1, "lower_mark_eV": -5.0, "upper_mark_eV": -0.7}, "Pd 4d": {"electrons_per_atom": 9.3, "centre_eV": -2.88, "lower_mark_eV": -4.7, "upper_mark_eV": -1.0}, "Zn 3d": {"electrons_per_atom": 10.0, "centre_eV": -6.86, "lower_mark_eV": -6.9, "upper_mark_eV": -6.3}}, "states_at_the_fermi_level_per_eV_per_atom": 0.42, "mean_states_per_eV_per_atom_in_ranges_from_the_fermi_level": {"−1.5 to 0 eV": 0.99, "−0.3 to 0 eV": 0.66, "0 to 0.3 eV": 0.28, "0 to 1.5 eV": 0.2}, "shares_at_the_fermi_level_percent": {"Pd 4d": 62, "Zr 4d": 15, "the rest": 24}, "states_at_the_fermi_level_per_eV_per_atom_of_its_element": {"Zr 4d": 0.37, "Pd 4d": 0.35, "Zn 3d": 0.013}}, "ground_state": {"method": "r²SCAN", "program": "our DFT code", "energy_above_hull_meV_per_atom": 2, "magnetic_order": "none"}, "notes_on_the_results": {"notes": ["Within 1.5 eV of the Fermi level the density of states, per eV and atom and averaged over about 0.1 eV, is highest (1.58) at the lower end of that range. Within 1.5 eV of the Fermi level it is lowest (0.057) at +0.80 eV."]}, "run_times": {"this_property": ["Our DFT code, r²SCAN single point with density of states (12 atoms, 243 k-points, 1,734-point k-mesh for the density of states): 26 s on 16 vCPUs (AMD EPYC)."]}}